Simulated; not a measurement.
{"formula": "CoPd9Cu2", "space_group": "P4/mmm", "property": "relaxed structure and formation energy", "method": {"name": "r²SCAN", "program": "dft", "known_error": "On magnetic metals in our tests, it missed measured formation enthalpies by 0.08 eV per atom and volumes by 2% on average. Its competing phases and elements may have used any of our builds. Put on one zero, their energies agreed within 0.13 meV per atom in nine of ten, but about one magnetic run in fifty ended in another state."}, "notes": ["A learned potential took the relaxation's first steps, and DFT finished it. No distortion of lower symmetry was looked for, except any that an order of spins or orbitals brings, so the crystal may be unstable against one.", "The hull is built from a list of measured and predicted phases of these elements, in the same method. Most of those were relaxed by a learned potential and then loosely by DFT, which in a few left the potential's cell as it was.", "In our tests the cohesive energies of 22 transition metals missed by 0.4 eV per atom on average, and a compound carries its elements' errors in proportion.", "The states at the Fermi level are averaged over about 0.1 eV.", "A label such as Pd1 counts that element's sites, in the structure's order.", "The formation energy is relative to ferromagnetic fcc Co (lower in r²SCAN than its usual form), fcc Pd (ferromagnetic in r²SCAN, unlike the real metal; the moments lower that metal by about 10 meV per Pd atom) and fcc Cu.", "Our list of phases has no other structure of this formula, so none was compared.", "r²SCAN puts the magnetic metals Cr, Fe and Co too low in energy beside many of their compounds, so one that has been made can seem unstable, most of all where that element is among its competing phases. In our tests, the formation energies of CoSb, Co₂P, Zr₂Co, HfCo₂, FeGe, FeSi and Cr₃Si lay about 0.1 to 0.2 eV per atom above measured ones, but those of Pt's alloys with Cr or Fe (CrPt₃, FePt, FePt₃ and Fe₃Pt) lay about as far below.", "r²SCAN can give a metal moments that are too large, or that the real one lacks, and can choose the wrong order."], "caution": "Some of these results are doubtful; see the notes after them.", "values": {"formation_energy_eV_per_atom": -0.038, "energy_above_hull_meV_per_atom": 17, "cohesive_energy_eV_per_atom": 4.16, "band_gap_eV": 0.0, "states_at_fermi_level_per_eV_per_atom": 0.91, "unenhanced_sommerfeld_coefficient_mJ_per_K2_per_mol_of_atoms": 2.15, "density_g_per_cm3": 11.15, "volume_Å3_per_atom": 14.2, "magnetic_order": "ferromagnetic", "kind_of_order_is_decided_in_this_method": false, "net_moment_μB_per_formula_unit": 4.29, "dimensions_of_bonding": 3, "is_polar": false, "nearest_neighbours_Å": {"Pd–Cu": 2.71, "Co–Pd": 2.72, "Pd–Pd": 2.72}, "neighbours": {"Co": "12 Pd at 2.72 Å [cuboctahedron]", "Pd1": "8 Pd at 2.72 Å and 4 Co at 2.72 Å [cuboctahedron]", "Pd2": "4 Cu at 2.71 Å and 8 Pd at 2.72 Å [cuboctahedron]", "Pd3": "4 Cu at 2.72 Å and 8 Pd at 2.72 Å [cuboctahedron]", "Pd4": "2 Co at 2.72 Å, 8 Pd at 2.72 Å and 2 Cu at 2.73 Å [cuboctahedron]", "Cu": "12 Pd (4 at 2.71, 4 at 2.72 and 4 at 2.73 Å) [cuboctahedron]"}, "shortest_distances_of_other_pairs_Å": {"Cu–Cu": 3.82, "Co–Co": 3.84, "Co–Cu": 3.86}, "lowest_mixture_of_other_formulas": [{"formula": "CoPd8", "space_group": "I4/mmm", "share_of_atoms": 0.625, "formation_energy_eV_per_atom": -0.021, "structure_is_from": "OQMD"}, {"formula": "PdCu", "space_group": "Pm-3m", "share_of_atoms": 0.333, "formation_energy_eV_per_atom": -0.124, "structure_is_from": "the Materials Project"}, {"formula": "CoPd2", "space_group": "I4/mmm", "share_of_atoms": 0.042, "formation_energy_eV_per_atom": -0.025, "structure_is_from": "Alexandria"}], "energy_above_that_mixture_meV_per_atom": 17}, "structure": {"cell": {"a": 3.843, "c": 11.534}, "sites": [["Co", "1a", 0, 0, 0], ["Pd", "1c", 0.5, 0.5, 0], ["Pd", "2e", 0, 0.5, 0.5], ["Pd", "2h", 0.5, 0.5, 0.3332], ["Pd", "4i", 0, 0.5, 0.1664], ["Cu", "2g", 0, 0, 0.3345]], "relaxed_in": "r²SCAN", "before_relaxation": {"source": "a calculated one from the Alexandria database", "space_group": "P4/mmm", "cell": {"a": 3.882, "c": 11.652}, "sites": [["Co", "1a", 0, 0, 0], ["Pd", "1c", 0.5, 0.5, 0], ["Pd", "2e", 0, 0.5, 0.5], ["Pd", "2h", 0.5, 0.5, 0.3323], ["Pd", "4i", 0, 0.5, 0.1645], ["Cu", "2g", 0, 0, 0.3333]]}}, "notes_on_the_results": {"notes": ["The magnetic order is undecided, since the lowest states are too close to rank with confidence."]}, "run_times": {"relaxation_and_ground_state": ["The learned potential PET-OMat, first guess at the structure, which DFT may not use (12 atoms): 9 s on 4 vCPUs (AMD EPYC).", "r²SCAN single point (12 atoms, 50 k-points, spin-polarised): 32 s on 4 vCPUs (AMD EPYC).", "r²SCAN single point (48 atoms, 162 k-points, spin-polarised): 27 min on 32 vCPUs (Intel Xeon).", "r²SCAN relaxation, 5 runs (spin-polarised): from 22 s (12 atoms, 256 k-points, 5 steps) to 6.4 min (48 atoms, 256 k-points, 4 steps) on 16 vCPUs, summing to 12 min.", "r²SCAN single point, 2 runs (12 atoms, 256 k-points, light settings): 11 s and 22 s (spin-polarised) on 4 vCPUs (AMD EPYC).", "r²SCAN single point, 10 runs (spin-polarised): from 20 s (12 atoms, 486 k-points) to 4.3 min (48 atoms, 256 k-points) on 16 vCPUs, summing to 10 min.", "r²SCAN relaxation (48 atoms, 60 k-points, spin-polarised, 5 steps): 54 min on 32 vCPUs (Intel Xeon).", "r²SCAN single point, out of memory (48 atoms, 162 k-points, spin-polarised): 3 s on 32 vCPUs (Intel Xeon).", "r²SCAN single point with band energies (12 atoms, 1,024 k-points, bands at 126 k-points, spin-polarised): 29 s on 16 vCPUs (AMD EPYC).", "Together these used 49 vCPU-hours."]}}